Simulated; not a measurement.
{"material": "amorphous SiO₂/largely crystalline HfO₂ with an oxide layer of 75% Ge and 25% Gd", "family": "dipole layers between amorphous silica and largely crystalline hafnia", "design": {"dopant": "Gd", "codopant": "Ge", "share": 75}, "added_cations_1e14_per_cm2": {"Gd": 1.81, "Ge": 5.44}, "method": "Learned potentials made this structure. NEP89 quenched the two films, and PET-MAD relaxed them, and then, with every mass set to 25 u, melted the middle of the stack at 5000 K, held it at 3200 K for 4.5 ps, cooled it to 1400 K in 9 ps and then to 100 K, and relaxed it. r²SCAN in VASP at 420 eV (PAW, Γ point, dipole correction) then relaxed it for up to 12 steps, towards 0.12 eV/Å. Atoms tagged 0 stayed where the potentials put them, and those tagged 2 moved as one body. A threshold shift is the vacuum step of a blank, which is the same stack with a layer of HfO₂, less this stack's. The learned potential is poor for open 4f shells, so it melted Y in place of Gd, and only the DFT relaxation tells the two apart. There Gd is trivalent, with its 4f electrons held in the core, so their levels are left out of the gap. Our DFT code has no PAW file of Eu, Gd or Yb with 4f in the core, so VASP calculated these cells. The undoped ones are our DFT code's.", "check_against_measurements": "This method missed its check: for six elements, differences between mean shifts were 0.32 V off, where 0.25 was allowed and predicting no change gives 0.44. That supports a large change's direction, and not its size. The other quantities are unchecked. Measured with Gd alone, in other stacks: about −0.35 V from a cap of unknown dose, though +0.11 V without the gate's silicon overlayer (Caraveo-Frescas et al., Applied Physics Letters, 2012). No measured shift was compared for Ge.", "limits": "There is no silicon channel, gate metal or fixed charge, and the layer was put at the interface by hand. The potentials have no explicit long-range electrostatics. PET-MAD's energies favour large dipoles more than r²SCAN's do, so it probably exaggerates differences between layers. The slab's free faces can set its gap. The melt's height is fixed by an assumed volume for each oxide, which the added thickness mostly repeats.", "note": "This is one small glass. Its step scatters from glass to glass by 0.6 to 1.2 V, depending on the layer, so only the mean of many is a prediction. A state's shares are of its weight inside VASP's PAW spheres, and another division would give other shares.", "zero_of_the_shifts": "The blank only adds HfO₂ to HfO₂, which should shift nothing, yet its vacuum step lies 0.26 ± 0.05 V from that of the stack with no layer, for an unknown cause. So the zero of these shifts is unsure by about that much, and those from the blank were mostly more negative than the measured ones. This layer's mean shift is negative from the blank and positive from the stack with no layer, so the calculation doesn't show which way it moves a threshold.", "threshold_shift_of_all_cells_V": {"mean": -0.176, "standard_error": 0.08, "cells": 125, "mean_from_the_stack_with_no_layer": 0.092}, "left_out_of_the_mean_because": "the gap was under 0.2 eV", "r2SCAN": {"vacuum_step_hafnia_less_silica_eV": -1.414, "slab_gap_eV": 0.037, "highest_filled_state_shares": {"Si": 0.0, "O": 0.95, "Hf": 0.04, "Gd": 0.01, "Ge": 0.0}, "lowest_empty_state_shares": {"Si": 0.01, "O": 0.99, "Hf": 0.0, "Gd": 0.0, "Ge": 0.0}, "threshold_shift_V": -0.438, "largest_force_left_eV_per_angstrom": 0.226, "dopants": {"Gd": {"effective_coordination_number": 5.33, "oxygen_bond_angstrom": 2.301, "share_of_its_oxygens_on_Si": 0.15, "share_of_its_oxygens_on_Hf": 0.85}, "Ge": {"effective_coordination_number": 3.62, "oxygen_bond_angstrom": 1.773, "share_of_its_oxygens_on_Si": 0.38, "share_of_its_oxygens_on_Hf": 0.52}}, "Si_O_Si_bridges": 42, "oxygens_on_one_Si": 12, "O_O_bonds": 0}, "structure_from_the_learned_potentials": {"cell_angstrom": [10.5, 10.5, 29.0], "elements": "Si Si Si O O O O O Si O O O O O O O O O Si O Si O O O Si O O O O O Si O Si O O Si Si O Si Si Si O O O Si O O O Si O O Si O Si Si O O O O O O O O Si O O O Si Si O Si Si Hf O O Hf Hf O Hf O O O O O O Hf O Hf O Hf Hf O O Hf Hf O O O O Hf O O Hf O O O O Hf Hf Hf O Hf O O O O O Hf O O O O O Hf O Hf Hf O Hf O O O Hf O Hf O O O O O Hf O O O Gd O O O Ge O Ge Ge O Ge O O O O O O O O Ge O O Gd Ge", "tags": "10100011001001011011010010101011010110001111011001101101000110010101100012212221222112122222121212221112112111221111212111212122111122222121112111111111111111111111111", "positions_angstrom": [[3.278, 7.198, 12.426], [5.356, 6.507, 5.852], [5.532, 1.673, 9.162], [4.18, 5.397, 5.691], [1.628, 4.806, 5.619], [1.114, 8.47, 7.786], [4.796, 2.642, 10.203], [4.208, 0.878, 13.794], [8.049, 5.33, 6.064], [6.78, 2.412, 8.516], [0.322, 8.54, 16.16], [6.089, 2.103, 6.0], [2.906, 4.525, 7.915], [8.058, 0.89, 17.839], [0.042, 10.028, 5.987], [9.202, 5.988, 12.015], [4.498, 6.301, 11.845], [6.75, 5.894, 5.258], [3.602, 5.447, 9.053], [6.374, 9.294, 12.031], [1.043, 8.726, 6.194], [5.327, 8.352, 9.792], [2.514, 9.02, 5.634], [9.442, 9.755, 8.32], [1.139, 1.438, 9.357], [4.476, 9.098, 7.538], [0.362, 9.002, 10.523], [7.927, 3.803, 6.572], [1.947, 10.421, 12.377], [8.487, 1.21, 6.769], [8.405, 4.886, 11.132], [2.667, 8.162, 11.262], [0.017, 8.71, 8.944], [0.74, 3.787, 12.499], [3.513, 2.834, 5.978], [10.145, 1.646, 14.648], [10.177, 2.662, 11.926], [0.571, 7.324, 5.533], [4.574, 1.642, 6.351], [4.758, 7.742, 8.372], [3.342, 0.796, 12.432], [0.161, 1.844, 10.603], [6.175, 0.342, 9.827], [4.183, 10.434, 11.316], [0.358, 5.767, 5.972], [2.281, 2.542, 9.352], [1.982, 0.06, 9.705], [5.62, 6.753, 7.434], [9.351, 6.058, 8.498], [3.023, 4.699, 10.435], [8.849, 4.988, 9.583], [4.083, 9.208, 5.957], [6.815, 5.013, 11.399], [3.268, 3.082, 10.505], [9.804, 0.37, 7.191], [9.654, 7.397, 9.262], [4.896, 7.964, 5.233], [0.142, 5.61, 7.593], [4.504, 1.344, 7.956], [9.77, 1.613, 13.077], [3.01, 2.308, 11.927], [0.369, 1.413, 7.896], [4.37, 0.25, 5.533], [5.835, 5.65, 12.484], [9.456, 5.36, 5.237], [2.087, 6.313, 13.075], [3.315, 7.041, 8.538], [1.81, 9.538, 10.999], [5.506, 9.684, 10.715], [8.207, 6.273, 7.384], [3.06, 4.377, 6.292], [7.349, 2.369, 6.98], [4.155, 7.8, 16.507], [9.852, 5.144, 23.711], [6.355, 7.951, 23.767], [8.223, 10.25, 19.585], [1.105, 9.102, 23.336], [9.854, 10.394, 23.712], [8.102, 3.852, 23.34], [4.973, 3.866, 16.459], [1.104, 7.632, 21.945], [1.102, 5.108, 21.753], [2.852, 5.145, 23.707], [6.464, 9.056, 19.992], [7.489, 4.882, 15.447], [2.854, 1.269, 22.237], [6.107, 3.957, 19.433], [8.105, 9.101, 23.34], [6.35, 2.702, 23.767], [6.353, 1.265, 22.242], [1.103, 3.852, 23.335], [8.101, 2.381, 21.954], [2.991, 4.296, 18.456], [2.854, 6.519, 22.237], [8.007, 5.002, 19.559], [4.612, 10.358, 21.754], [1.078, 10.369, 18.52], [2.854, 7.955, 23.762], [4.609, 5.109, 21.755], [4.604, 3.852, 23.337], [0.349, 3.614, 19.562], [10.26, 5.667, 14.522], [1.08, 8.999, 19.903], [8.104, 7.632, 21.951], [4.817, 6.614, 18.13], [8.363, 3.633, 18.043], [8.103, 5.105, 21.757], [7.738, 10.228, 16.232], [6.564, 7.666, 18.548], [9.125, 4.549, 16.436], [4.606, 7.633, 21.949], [9.851, 1.266, 22.24], [1.192, 7.415, 18.672], [7.898, 6.192, 18.002], [9.592, 8.909, 19.967], [6.423, 6.342, 20.148], [8.103, 10.356, 21.757], [2.807, 3.354, 16.658], [6.353, 5.142, 23.714], [6.108, 1.004, 16.085], [2.168, 4.226, 15.015], [9.634, 2.993, 15.396], [1.102, 10.358, 21.753], [1.087, 1.799, 19.371], [9.857, 7.954, 23.763], [4.622, 10.11, 19.684], [4.607, 9.102, 23.338], [1.101, 2.381, 21.946], [1.063, 5.387, 19.502], [2.508, 6.807, 16.349], [2.945, 1.262, 20.093], [9.766, 6.048, 20.15], [6.355, 6.516, 22.241], [4.604, 2.383, 21.948], [9.853, 6.517, 22.239], [6.354, 10.392, 23.716], [2.855, 10.395, 23.706], [6.228, 1.096, 19.889], [2.852, 2.705, 23.761], [6.303, 9.258, 14.916], [4.51, 5.21, 19.513], [3.102, 8.965, 20.033], [9.854, 2.704, 23.764], [9.782, 1.134, 20.149], [1.417, 0.019, 16.375], [3.458, 9.602, 15.769], [5.178, 5.331, 9.224], [8.794, 3.394, 11.57], [0.896, 7.148, 16.942], [4.09, 8.158, 13.513], [5.762, 4.965, 15.346], [5.862, 8.422, 13.468], [3.597, 1.503, 16.604], [1.208, 4.928, 13.758], [5.388, 4.611, 13.657], [7.917, 8.907, 17.681], [0.249, 5.52, 17.322], [9.4, 0.36, 15.365], [5.395, 6.667, 15.542], [5.063, 9.129, 17.855], [6.686, 6.886, 13.192], [1.216, 1.423, 14.823], [9.26, 6.974, 13.493], [1.318, 2.26, 17.448], [2.838, 6.128, 20.24], [6.484, 2.388, 17.989], [4.518, 0.507, 15.48]]}, "structure_after_r2SCAN": {"cell_angstrom": [10.5, 10.5, 29.0], "elements": "Si Si Si O O O O O Si O O O O O O O O O Si O Si O O O Si O O O O O Si O Si O O Si Si O Si Si Si O O O Si O O O Si O O Si O Si Si O O O O O O O O Si O O O Si Si O Si Si Hf O O Hf Hf O Hf O O O O O O Hf O Hf O Hf Hf O O Hf Hf O O O O Hf O O Hf O O O O Hf Hf Hf O Hf O O O O O Hf O O O O O Hf O Hf Hf O Hf O O O Hf O Hf O O O O O Hf O O O Gd O O O Ge O Ge Ge O Ge O O O O O O O O Ge O O Gd Ge", "tags": "10100011001001011011010010101011010110001111011001101101000110010101100012212221222112122222121212221112112111221111212111212122111122222121112111111111111111111111111", "positions_angstrom": [[3.291, 7.185, 12.401], [5.356, 6.507, 5.852], [5.545, 1.649, 9.158], [4.18, 5.397, 5.691], [1.628, 4.806, 5.619], [1.114, 8.47, 7.786], [4.813, 2.646, 10.182], [4.196, 0.85, 13.813], [8.049, 5.33, 6.064], [6.78, 2.412, 8.516], [0.031, 8.431, 16.238], [6.089, 2.103, 6.0], [2.906, 4.525, 7.915], [8.036, 0.791, 17.835], [0.042, 10.028, 5.987], [9.17, 5.947, 11.95], [4.5, 6.287, 11.78], [6.75, 5.894, 5.258], [3.572, 5.453, 9.037], [6.399, 9.255, 12.022], [1.043, 8.726, 6.194], [5.332, 8.33, 9.786], [2.514, 9.02, 5.634], [9.442, 9.755, 8.32], [1.13, 1.438, 9.359], [4.476, 9.098, 7.538], [0.367, 9.013, 10.513], [7.927, 3.803, 6.572], [1.953, 10.407, 12.367], [8.487, 1.21, 6.769], [8.389, 4.833, 11.073], [2.653, 8.139, 11.241], [0.017, 8.71, 8.944], [0.741, 3.777, 12.457], [3.513, 2.834, 5.978], [10.153, 1.602, 14.659], [10.164, 2.642, 11.919], [0.571, 7.324, 5.533], [4.574, 1.642, 6.351], [4.758, 7.742, 8.372], [3.356, 0.768, 12.436], [0.146, 1.828, 10.596], [6.186, 0.316, 9.812], [4.199, 10.414, 11.311], [0.358, 5.767, 5.972], [2.265, 2.558, 9.366], [1.994, 0.068, 9.695], [5.62, 6.753, 7.434], [9.351, 6.058, 8.498], [3.1, 4.685, 10.422], [8.878, 4.936, 9.541], [4.083, 9.208, 5.957], [6.782, 4.982, 11.262], [3.284, 3.051, 10.51], [9.804, 0.37, 7.191], [9.648, 7.397, 9.26], [4.896, 7.964, 5.233], [0.142, 5.61, 7.593], [4.504, 1.344, 7.956], [9.798, 1.598, 13.086], [3.038, 2.29, 11.931], [0.369, 1.413, 7.896], [4.37, 0.25, 5.533], [5.819, 5.579, 12.398], [9.456, 5.36, 5.237], [2.119, 6.275, 13.069], [3.315, 7.041, 8.538], [1.82, 9.532, 10.986], [5.528, 9.661, 10.716], [8.207, 6.273, 7.384], [3.06, 4.377, 6.292], [7.349, 2.369, 6.98], [4.056, 7.675, 16.522], [9.751, 4.978, 23.736], [6.254, 7.785, 23.792], [8.069, 10.152, 19.589], [1.005, 8.936, 23.361], [9.753, 10.228, 23.737], [8.002, 3.686, 23.365], [4.852, 3.709, 16.328], [1.003, 7.466, 21.97], [1.001, 4.942, 21.778], [2.752, 4.979, 23.732], [6.329, 8.926, 20.058], [7.369, 4.776, 15.44], [2.753, 1.103, 22.262], [5.987, 3.859, 19.366], [8.005, 8.935, 23.365], [6.25, 2.536, 23.792], [6.252, 1.099, 22.267], [1.002, 3.686, 23.36], [8.0, 2.215, 21.979], [2.928, 4.175, 18.423], [2.754, 6.352, 22.262], [7.878, 4.905, 19.557], [4.511, 10.192, 21.779], [1.022, 10.211, 18.547], [2.754, 7.789, 23.787], [4.508, 4.943, 21.78], [4.503, 3.686, 23.362], [0.283, 3.454, 19.547], [10.213, 5.626, 14.476], [0.996, 8.871, 19.962], [8.004, 7.465, 21.976], [4.73, 6.475, 18.106], [8.278, 3.579, 18.027], [8.002, 4.939, 21.782], [7.77, 10.086, 16.221], [6.421, 7.572, 18.606], [9.014, 4.473, 16.411], [4.505, 7.467, 21.974], [9.751, 1.1, 22.265], [1.02, 7.276, 18.743], [7.788, 6.138, 18.046], [9.482, 8.81, 20.01], [6.292, 6.212, 20.17], [8.002, 10.19, 21.782], [2.737, 3.23, 16.637], [6.252, 4.976, 23.739], [6.107, 0.802, 16.035], [2.118, 4.189, 15.03], [9.615, 2.939, 15.41], [1.001, 10.192, 21.778], [1.025, 1.639, 19.367], [9.756, 7.788, 23.788], [4.47, 9.96, 19.734], [4.506, 8.936, 23.363], [1.001, 2.215, 21.971], [0.979, 5.233, 19.514], [2.333, 6.873, 16.398], [2.864, 1.085, 20.11], [9.662, 5.886, 20.165], [6.254, 6.35, 22.266], [4.503, 2.217, 21.973], [9.752, 6.351, 22.264], [6.253, 10.226, 23.741], [2.754, 10.229, 23.731], [6.155, 0.936, 19.878], [2.751, 2.538, 23.786], [6.53, 9.018, 14.911], [4.406, 5.107, 19.529], [2.985, 8.784, 20.088], [9.753, 2.538, 23.79], [9.708, 0.944, 20.154], [1.335, -0.154, 16.356], [3.45, 9.492, 15.737], [5.199, 5.379, 9.116], [8.763, 3.356, 11.574], [0.702, 7.058, 17.002], [4.136, 8.156, 13.445], [5.641, 4.836, 15.242], [5.923, 8.337, 13.443], [3.589, 1.406, 16.669], [1.196, 4.904, 13.745], [5.369, 4.488, 13.523], [7.756, 8.85, 17.783], [0.138, 5.386, 17.333], [9.417, 0.304, 15.369], [5.163, 6.506, 15.451], [4.909, 8.994, 17.909], [6.686, 6.77, 13.152], [1.231, 1.388, 14.861], [9.22, 6.925, 13.426], [1.283, 2.092, 17.466], [2.734, 5.98, 20.256], [6.399, 2.276, 17.911], [4.46, 0.439, 15.498]]}, "run_times": ["melt and quench of 2 cells with the learned potential PET-MAD, 64 runs (167 atoms): 2,115 to 6,260 s each on 4 vCPUs (AMD EPYC, Intel Xeon).", "r²SCAN relaxation in VASP, 127 runs (167 atoms): 898 to 16,058 s each on 16 vCPUs (AMD EPYC, Intel Xeon).", "HSE06 single point in VASP, 4 runs (167 atoms): 1,691 to 2,529 s each on 16 vCPUs (AMD EPYC).", "r²SCAN relaxation in VASP, with no result as it passed its time limit: 24,004 s on 16 vCPUs (AMD EPYC)."]}